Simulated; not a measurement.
{"formula": "Tb3NS3", "space_group": "Pnma", "property": "phonon spectrum", "method": {"name": "harmonic phonons by finite displacements in r²SCAN", "program": "Our DFT code for the forces and phonopy 4.13 for the interpolation, with our own scripts for the force constants and sums", "known_error": "In our tests of r²SCAN on insulators without moments, the highest optical frequency at Γ, without any longitudinal shift, was typically 1.3% from the measured one (91 crystals) and the entropy at 298 K 1.2% (62), with nine in ten within about 6 and 4%, but one soft polar mode was 30% too low."}, "notes": ["The force constants are from frozen waves at 8 distinct wavevectors, on a superlattice that is at least 7 Å across.", "The LO–TO splitting is from Born charges and ε∞ found by perturbation theory in our DFT code with r²SCAN.", "The optical frequencies at Γ are without the shift of the longitudinal modes.", "On a superlattice under 10 Å across the displacements may be off by 5% or more, since it has few of the long waves on which they rest.", "The sums over the modes are given whether or not the crystal survives to each temperature, and leave out anharmonicity and thermal expansion.", "The sums also lack the part of the 4f electrons that are held in the core.", "An instability between the calculated wavevectors could be missed, as could a weak one to a uniform strain.", "The Debye temperature is that of a Debye spectrum with the same mean frequency, and can lie far from the usual one, which rests on the sound waves.", "The dispersion's lines are in the reciprocal axes of the conventional cell, and run from Γ up to the wave that doubles the primitive cell. A point with * is interpolated, which is least sure for the lowest branches, and can make a real mode imaginary. At ζ = 0 the longitudinal modes have their shift for that direction. On a superlattice under 10 Å across, a low mode with * can be off by half or more, as one was in our test of HfVGe.", "Wavevectors q are in the reciprocal axes of the conventional cell.", "Our tests of these vibrations against measurement had no crystal with a partly filled 4f shell in the core.", "The remaining notes are on the crystal's structure and ground state.", "Tb is calculated as trivalent, with its 4f electrons held in the core, so their moment and levels are left out. Its PAW file is pslibrary's, regenerated with an added f projector that was set by agreement with VASP.", "The gap in r²SCAN is typically 20 to 30% too narrow, by our tests."], "caution": "The crystal's structure or ground state is in some doubt; see the notes after the results.", "values": {"has_imaginary_modes": false, "highest_frequency_cm-1": 623, "optical_frequencies_at_gamma_cm-1": [39, 43, 49, 50, 53, 55, 65, 68, 69, 71, 76, 79, 80, 80, 82, 84, 94, 100, 101, 103, 103, 106, 110, 120, 127, 128, 132, 139, 139, 149, 153, 159, 172, 173, 175, 182, 185, 188, 190, 190, 191, 193, 197, 198, 198, 204, 205, 213, 215, 219, 221, 227, 233, 236, 241, 242, 244, 250, 260, 262, 263, 278, 285, 285, 288, 296, 310, 314, 316, 432, 433, 434, 436, 469, 473, 499, 501, 572, 584, 591, 615], "highest_longitudinal_frequency_at_gamma_cm-1": 623, "frequencies_at_zone_boundary_cm-1": {"q = (1/2, 0, 0)": [26, 26, 33, 33, 49, 49, 52, 52, 58, 58, 69, 69, 75, 75, 76, 76, 82, 82, 89, 89, 101, 101, 103, 103, 108, 108, 121, 121, 128, 128, 141, 141, 143, 143, 165, 165, 177, 177, 186, 186, 188, 188, 191, 191, 195, 195, 203, 203, 211, 211, 220, 220, 227, 227, 230, 230, 237, 237, 243, 243, 249, 249, 272, 272, 285, 285, 291, 291, 307, 307, 318, 318, 432, 432, 435, 435, 485, 485, 505, 505, 583, 583, 602, 602], "q = (0, 0, 1/2)": [29, 29, 32, 32, 44, 44, 48, 48, 59, 59, 69, 69, 69, 69, 76, 76, 83, 83, 94, 94, 100, 100, 103, 103, 109, 109, 121, 121, 131, 131, 149, 149, 154, 154, 169, 169, 176, 176, 183, 183, 186, 186, 194, 194, 194, 194, 195, 195, 209, 209, 217, 217, 220, 220, 231, 231, 240, 240, 243, 243, 255, 255, 271, 271, 282, 282, 293, 293, 300, 300, 320, 320, 433, 433, 435, 435, 469, 469, 507, 507, 582, 582, 619, 619], "q = (1/2, 0, 1/2)": [35, 35, 37, 37, 43, 43, 45, 45, 61, 61, 73, 73, 79, 79, 79, 79, 80, 80, 81, 81, 101, 101, 103, 103, 107, 107, 118, 118, 130, 130, 145, 145, 148, 148, 163, 163, 180, 180, 184, 184, 189, 189, 190, 190, 190, 190, 199, 199, 211, 211, 220, 220, 228, 228, 230, 230, 238, 238, 243, 243, 250, 250, 272, 272, 288, 288, 288, 288, 304, 304, 320, 320, 434, 434, 434, 434, 481, 481, 503, 503, 596, 596, 598, 598], "q = (0, 1/2, 0)": [71, 71, 72, 72, 75, 75, 76, 76, 83, 83, 84, 84, 90, 90, 94, 94, 99, 99, 110, 110, 125, 125, 126, 126, 134, 134, 137, 137, 151, 151, 154, 154, 155, 155, 160, 160, 180, 180, 185, 185, 187, 187, 194, 194, 206, 206, 213, 213, 232, 232, 234, 234, 253, 253, 254, 254, 255, 255, 260, 260, 268, 268, 270, 270, 275, 275, 280, 280, 282, 282, 291, 291, 435, 435, 440, 440, 514, 514, 524, 524, 534, 534, 534, 534], "q = (0, 1/2, 1/2)": [71, 71, 73, 73, 77, 77, 78, 78, 81, 81, 83, 83, 90, 90, 94, 94, 99, 99, 110, 110, 122, 122, 123, 123, 137, 137, 141, 141, 151, 151, 153, 153, 154, 154, 162, 162, 179, 179, 182, 182, 189, 189, 196, 196, 205, 205, 213, 213, 232, 232, 234, 234, 252, 252, 255, 255, 257, 257, 261, 261, 269, 269, 271, 271, 271, 271, 278, 278, 286, 286, 290, 290, 435, 435, 440, 440, 513, 513, 523, 523, 534, 534, 535, 535], "q = (1/2, 1/2, 0)": [71, 71, 71, 71, 74, 74, 74, 74, 83, 83, 83, 83, 95, 95, 95, 95, 105, 105, 105, 105, 126, 126, 126, 126, 132, 132, 132, 132, 152, 152, 152, 152, 160, 160, 160, 160, 183, 183, 183, 183, 189, 189, 189, 189, 210, 210, 210, 210, 234, 234, 234, 234, 253, 253, 253, 253, 259, 259, 259, 259, 269, 269, 269, 269, 278, 278, 278, 278, 286, 286, 286, 286, 438, 438, 438, 438, 519, 519, 519, 519, 534, 534, 534, 534], "q = (1/2, 1/2, 1/2)": [72, 72, 72, 72, 75, 75, 75, 75, 82, 82, 82, 82, 94, 94, 94, 94, 106, 106, 106, 106, 122, 122, 122, 122, 136, 136, 136, 136, 152, 152, 152, 152, 160, 160, 160, 160, 180, 180, 180, 180, 191, 191, 191, 191, 209, 209, 209, 209, 234, 234, 234, 234, 254, 254, 254, 254, 258, 258, 258, 258, 269, 269, 269, 269, 277, 277, 277, 277, 286, 286, 286, 286, 438, 438, 438, 438, 518, 518, 518, 518, 534, 534, 534, 534]}, "dispersion_cm-1": {"(ζ, 0, 0)": {"ζ = 0": [0, 0, 0, 39, 43, 49, 50, 53, 55, 65, 68, 69, 71, 76, 79, 80, 81, 83, 84, 94, 100, 101, 103, 103, 106, 112, 120, 127, 128, 132, 139, 144, 149, 153, 159, 173, 173, 175, 182, 185, 188, 190, 190, 191, 197, 198, 198, 204, 205, 211, 215, 219, 221, 227, 232, 233, 236, 241, 242, 244, 250, 260, 263, 278, 285, 285, 285, 296, 302, 310, 316, 321, 432, 433, 434, 436, 469, 499, 501, 506, 583, 584, 591, 615], "ζ = 1/4*": [14, 17, 29, 35, 45, 48, 51, 52, 54, 67, 67, 71, 72, 72, 79, 80, 81, 84, 85, 93, 101, 101, 103, 103, 104, 112, 118, 126, 129, 132, 136, 144, 146, 149, 161, 170, 174, 179, 180, 186, 189, 189, 189, 193, 195, 197, 198, 208, 209, 214, 215, 219, 221, 228, 231, 232, 236, 239, 242, 244, 249, 254, 268, 275, 285, 286, 287, 294, 304, 309, 317, 320, 432, 433, 435, 436, 474, 494, 503, 506, 583, 584, 594, 611], "ζ = 1/2": [26, 26, 33, 33, 49, 49, 52, 52, 58, 58, 69, 69, 75, 75, 76, 76, 82, 82, 89, 89, 101, 101, 103, 103, 108, 108, 121, 121, 128, 128, 141, 141, 143, 143, 165, 165, 177, 177, 186, 186, 188, 188, 191, 191, 195, 195, 203, 203, 211, 211, 220, 220, 227, 227, 230, 230, 237, 237, 243, 243, 249, 249, 272, 272, 285, 285, 291, 291, 307, 307, 318, 318, 432, 432, 435, 435, 485, 485, 505, 505, 583, 583, 602, 602]}, "(0, ζ, 0)": {"ζ = 0": [0, 0, 0, 39, 43, 49, 50, 53, 55, 65, 68, 69, 71, 76, 79, 80, 81, 83, 84, 94, 100, 101, 103, 103, 106, 110, 120, 127, 128, 132, 139, 139, 149, 153, 159, 172, 173, 175, 182, 185, 188, 190, 191, 193, 197, 198, 198, 204, 205, 213, 215, 219, 221, 225, 227, 236, 241, 242, 244, 250, 260, 262, 263, 278, 285, 285, 285, 288, 296, 310, 314, 316, 432, 434, 436, 469, 473, 499, 501, 503, 572, 584, 591, 615], "ζ = 1/4*": [49, 56, 57, 58, 60, 67, 69, 70, 73, 76, 82, 82, 89, 91, 92, 94, 101, 102, 107, 109, 116, 116, 118, 123, 124, 128, 128, 134, 134, 141, 143, 145, 146, 150, 163, 170, 170, 171, 173, 175, 188, 191, 193, 197, 200, 204, 211, 223, 226, 227, 227, 230, 235, 240, 240, 242, 250, 253, 254, 255, 263, 264, 265, 266, 272, 276, 277, 286, 287, 288, 293, 298, 452, 456, 466, 471, 482, 487, 493, 514, 549, 554, 560, 568], "ζ = 1/2": [71, 71, 72, 72, 75, 75, 76, 76, 83, 83, 84, 84, 90, 90, 94, 94, 99, 99, 110, 110, 125, 125, 126, 126, 134, 134, 137, 137, 151, 151, 154, 154, 155, 155, 160, 160, 180, 180, 185, 185, 187, 187, 194, 194, 206, 206, 213, 213, 232, 232, 234, 234, 253, 253, 254, 254, 255, 255, 260, 260, 268, 268, 270, 270, 275, 275, 280, 280, 282, 282, 291, 291, 435, 435, 440, 440, 514, 514, 524, 524, 534, 534, 534, 534]}, "(0, 0, ζ)": {"ζ = 0": [0, 0, 0, 39, 43, 49, 50, 53, 55, 68, 68, 69, 71, 78, 79, 80, 81, 83, 84, 94, 100, 101, 103, 103, 108, 110, 120, 127, 128, 138, 139, 139, 153, 159, 165, 172, 173, 175, 185, 186, 188, 190, 190, 193, 196, 197, 198, 198, 205, 213, 215, 219, 221, 221, 227, 233, 236, 241, 242, 244, 250, 262, 263, 278, 279, 285, 288, 294, 296, 310, 314, 323, 432, 433, 434, 436, 469, 473, 499, 514, 572, 591, 615, 623], "ζ = 1/4*": [16, 17, 24, 40, 40, 46, 46, 53, 59, 65, 68, 70, 70, 73, 75, 78, 81, 84, 91, 92, 100, 101, 103, 103, 108, 112, 120, 124, 128, 133, 142, 148, 154, 156, 167, 171, 174, 175, 184, 185, 188, 189, 191, 193, 194, 195, 196, 197, 206, 213, 215, 219, 220, 221, 228, 233, 237, 241, 242, 244, 251, 259, 267, 275, 281, 283, 290, 295, 296, 306, 317, 323, 432, 433, 434, 436, 469, 471, 502, 512, 575, 588, 616, 622], "ζ = 1/2": [29, 29, 32, 32, 44, 44, 48, 48, 59, 59, 69, 69, 69, 69, 76, 76, 83, 83, 94, 94, 100, 100, 103, 103, 109, 109, 121, 121, 131, 131, 149, 149, 154, 154, 169, 169, 176, 176, 183, 183, 186, 186, 194, 194, 194, 194, 195, 195, 209, 209, 217, 217, 220, 220, 231, 231, 240, 240, 243, 243, 255, 255, 271, 271, 282, 282, 293, 293, 300, 300, 320, 320, 433, 433, 435, 435, 469, 469, 507, 507, 582, 582, 619, 619]}}, "density_of_states": {"bin_width_cm-1": 40, "percent_of_modes": [1, 13, 14, 13, 12, 12, 14, 7, 0, 0, 1, 4, 4, 3, 2, 0]}, "mean_frequency_cm-1": 217, "mean_frequency_by_element_cm-1": {"Tb": 117, "N": 485, "S": 229}, "debye_temperature_of_the_mean_frequency_K": 417, "widest_gap_cm-1": 109, "branch_groups": [{"branches": 72, "range_cm-1": [0, 323], "kinetic_energy_percent": {"Tb": 50, "S": 49}}, {"branches": 8, "range_cm-1": [432, 524], "kinetic_energy_percent": {"N": 93}}, {"branches": 4, "range_cm-1": [533, 623], "kinetic_energy_percent": {"N": 95}}], "zero_point_energy_meV_per_atom": 40.4, "vibrational_free_energy_meV_per_atom": {"50 K": 40, "100 K": 36, "200 K": 20, "298 K": -7, "600 K": -130, "1000 K": -351}, "vibrational_entropy_J_per_K_mol_atoms": {"50 K": 3.3, "100 K": 10.0, "200 K": 21.8, "298 K": 30.2, "600 K": 46.6, "1000 K": 59.1}, "isochoric_heat_capacity_J_per_K_mol_atoms": {"50 K": 6.3, "100 K": 13.5, "200 K": 19.9, "298 K": 22.3, "600 K": 24.2, "1000 K": 24.7}, "isochoric_specific_heat_at_298_K_J_per_g_K": 0.265, "mean_on_site_force_constant_N_per_m": {"Tb": 160, "N": 201, "S": 106}, "rms_displacement_along_one_axis_at_298_K_Å": {"Tb": 0.081, "N": 0.08, "S": 0.088}, "rms_displacement_along_one_axis_at_0_K_Å": {"Tb": 0.034, "N": 0.053, "S": 0.051}, "rms_displacement_by_axis_at_298_K_Å": {"Tb": {"a": 0.083, "b": 0.074, "c": 0.085}, "N": {"a": 0.083, "b": 0.078, "c": 0.078}, "S": {"a": 0.085, "b": 0.083, "c": 0.096}}}, "structure": {"cell": {"a": 11.979, "b": 3.843, "c": 12.904}, "sites": [["Tb", "4c", 0.048, 0.25, 0.1434], ["Tb", "4c", 0.0668, 0.25, 0.6317], ["Tb", "4c", 0.2115, 0.25, 0.86], ["N", "4c", 0.0349, 0.25, 0.7982], ["S", "4c", 0.0931, 0.25, 0.4], ["S", "4c", 0.2759, 0.25, 0.1919], ["S", "4c", 0.3671, 0.25, 0.4908]], "relaxed_in": "r²SCAN", "starting_structure": "a calculated one from the Materials Project"}, "ground_state": {"method": "r²SCAN", "program": "our DFT code", "energy_above_hull_meV_per_atom": 3, "magnetic_order_without_4f_moments": "none"}, "notes_on_the_results": {"notes": ["The zone's boundary is listed only where a wave doubles the cell. The softest mode there has 82% of its kinetic energy on Tb and 15% on S, and moves the atoms mostly along b.", "The remaining notes are on the crystal's structure and ground state.", "Learned potentials relaxed some other structures of this formula and put them higher, and DFT didn't calculate them, so one may still be lower."]}, "run_times": {"this_property": ["Our DFT code, r²SCAN single point (28 atoms, 48 k-points): 48 s on 4 vCPUs (AMD EPYC).", "Our DFT code, r²SCAN single point, 114 runs: from 14 s (28 atoms, 48 k-points) to 94 s (56 atoms, 24 k-points) on 16 vCPUs, summing to 1.7 h.", "Our DFT code, r²SCAN DFPT permittivity and Born charges with their ground state (28 atoms, 32 k-points, 192-point k-mesh for the field's response in a reduced basis): 12 min on 16 vCPUs (AMD EPYC).", "phonopy, phonon spectrum and thermal properties from given force constants (28 atoms): 5 s on 4 vCPUs (AMD EPYC).", "phonopy, phonon density of states from given force constants (28 atoms): 2 s on 4 vCPUs (AMD EPYC).", "phonopy, phonon dispersion from given force constants (28 atoms): 2 s on 4 vCPUs (AMD EPYC).", "Together these used 31 vCPU-hours."]}}